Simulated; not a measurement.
{"formula": "NaHoWO4(SeO4)", "space_group": "I-4", "property": "relaxed structure and formation energy", "method": {"name": "r²SCAN", "program": "our DFT code", "known_error": "On compounds of trivalent lanthanides with 4f in the core in our tests, it missed measured volumes by 1.5% and five formation enthalpies by 0.1 eV per atom on average. Its competing phases and elements may have used any of our builds. Put on one zero, their energies agreed within 0.13 meV per atom in nine of ten, but about one magnetic run in fifty ended in another state."}, "notes": ["A learned potential took the relaxation's first steps, and DFT finished it. No distortion of lower symmetry was looked for, except any that an order of spins or orbitals brings, so the crystal may be unstable against one.", "The values with spin–orbit coupling rest on a further run, with no atom moved. All the others leave it out. In our tests on six compounds, our DFT code and VASP differed by 0.01 eV per atom on average in the coupling's effect on the formation energy.", "The hull is built from a list of measured and predicted phases of these elements, in the same method. Most of those were relaxed by a learned potential and then loosely by DFT, which in a few left the potential's cell as it was.", "A label such as O1 counts that element's sites, in the structure's order.", "Our list of phases has no other structure of this formula, so none was compared.", "Ho is calculated as trivalent, with its 4f electrons held in the core, so their moment and levels are left out. Its PAW file is pslibrary's, regenerated with an added f projector that was set by agreement with VASP.", "Holding 4f in the core leaves false steps in formation energy from one lanthanide to the next. In our tests against measurement, and relative to La₂O₃, the sesquioxides in plain r²SCAN are bound too weakly by 0.4 eV for each Pr, 0.25 for Nd and 0.1 for Sm, and too strongly by up to 0.1 for Tb to Er and 0.2 for Tm. Gd's and Lu's, with 4f in the valence, are 0.15 and 0.2 too weak on that scale. The steps are smaller in alloys. The energy above the hull mostly cancels these steps. A frozen 4f shell overstates the lanthanides' contraction. In our r²SCAN tests against measured cells, insulators' volumes were typically 2% too large with Pr or Nd and 1 to 2% too small with Dy to Tm, against 0.5% too large with Y, La or Lu.", "The gap in r²SCAN is usually too narrow, but the 4f levels that are left out, above all Pr's and Tb's, can really lie inside a wide gap, and make the real one narrower still.", "Its values with spin–orbit coupling are our DFT code's without it, plus the changes that VASP finds in r²SCAN, since our DFT code can't add it with our PAW files that hold 4f electrons in the core."], "values": {"formation_energy_eV_per_atom": -2.232, "energy_above_hull_meV_per_atom": 0, "band_gap_eV": 4.83, "gap_is_direct": false, "least_direct_gap_eV": 4.87, "density_g_per_cm3": 6.53, "volume_Å3_per_atom": 12.25, "magnetic_order_without_4f_moments": "none", "formation_energy_with_spin_orbit_eV_per_atom": -2.22, "band_gap_with_spin_orbit_eV": 4.81, "least_direct_gap_with_spin_orbit_eV": 4.84, "dimensions_of_bonding": 3, "is_polar": false, "nearest_neighbours_Å": {"Se–O": 1.65, "W–O": 1.79, "Ho–O": 2.31, "Na–O": 2.45}, "neighbours": {"Na": "8 O (4 at 2.45 and 4 at 2.51 Å) [NaO₈ triangular dodecahedron]", "Ho": "8 O (4 at 2.31 and 4 at 2.43 Å) [HoO₈ triangular dodecahedron]", "W": "4 O at 1.79 Å [WO₄ tetrahedron]", "Se": "4 O at 1.65 Å [SeO₄ tetrahedron, angles 107 to 115°]", "O1": "1 W at 1.79 Å, 1 Ho at 2.31 Å and 1 Na at 2.45 Å", "O2": "1 Se at 1.65 Å, 1 Ho at 2.43 Å and 1 Na at 2.51 Å"}, "shortest_distances_of_other_pairs_Å": {"Na–W": 3.62, "Na–Ho": 3.8, "Ho–W": 3.8}, "lowest_mixture_of_other_formulas": [{"formula": "Ho2W3O12", "space_group": "C2/c", "share_of_atoms": 0.472, "formation_energy_eV_per_atom": -2.884, "structure_is_from": "the Materials Project"}, {"formula": "NaHo(SeO4)2", "space_group": "P-1", "share_of_atoms": 0.333, "formation_energy_eV_per_atom": -1.678, "structure_is_by_analogy": true}, {"formula": "Na2SeO4", "space_group": "Fddd", "share_of_atoms": 0.194, "formation_energy_eV_per_atom": -1.49, "structure_is_from": "the Materials Project"}], "energy_above_that_mixture_meV_per_atom": -21}, "structure": {"cell": {"a": 5.115, "c": 11.242}, "sites": [["Na", "2a", 0, 0, 0], ["Ho", "2c", 0, 0.5, 0.25], ["W", "2b", 0, 0, 0.5], ["Se", "2d", 0, 0.5, 0.75], ["O", "8g", 0.1343, 0.2589, 0.4123], ["O", "8g", 0.1547, 0.7242, 0.829]], "relaxed_in": "r²SCAN", "before_relaxation": {"source": "a calculated one from the Open Quantum Materials Database", "space_group": "I-4", "cell": {"a": 5.111, "c": 11.151}, "sites": [["Na", "2a", 0, 0, 0], ["Ho", "2c", 0, 0.5, 0.25], ["W", "2b", 0, 0, 0.5], ["Se", "2d", 0, 0.5, 0.75], ["O", "8g", 0.1397, 0.2613, 0.4118], ["O", "8g", 0.1581, 0.7256, 0.8315]]}}, "notes_on_the_results": {"notes": ["Through its 8 O, Na shares edges with 4 Ho, and corners with 4 W and 4 Se. Through its 8 O, Ho shares edges with 4 Na, and corners with 4 W and 4 Se. Through its 4 O, W shares corners with 4 Na and 4 Ho. Through its 4 O, Se shares corners with 4 Na and 4 Ho.", "The formation energy is relative to bcc Na, hcp Ho (taken without spin, though weak 5d moments would lower that metal by about 20 meV per atom in r²SCAN with 4f frozen), bcc W, trigonal Se and O₂ molecules.", "No moments survive from a start with parallel spins.", "The band gap is indirect, from a point near k = (0.22, 0.17, 0) to Γ. The least direct gap lies at Γ. Here k is in the reciprocal axes of the conventional cell.", "In VASP's r²SCAN, the gap with spin–orbit coupling is 4.81 eV, against 4.83 eV without it."]}, "run_times": {"relaxation_and_ground_state": ["The learned potential PET-OMat, first guess at the structure, which DFT may not use (12 atoms): 8 s on 4 vCPUs (AMD EPYC).", "Our DFT code, r²SCAN single point, 2 runs (12 atoms): 11 s (75 k-points, spin-polarised) and 17 s (256 k-points) on 4 vCPUs (Intel Xeon).", "Our DFT code, r²SCAN relaxation (12 atoms, 75 k-points, 6 steps): 23 s on 4 vCPUs (Intel Xeon).", "Our DFT code, r²SCAN single point with band energies, 2 runs (12 atoms, 75 k-points): 11 s (bands at 16 k-points) and 17 s (bands at 81 k-points) on 4 vCPUs (Intel Xeon)."]}}